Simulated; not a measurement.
{"formula": "Sc3AlO", "space_group": "P6_3/mmc", "property": "Bader charges", "method": {"name": "r²SCAN, with Bader's analysis of an all-electron density by linearised augmented plane waves (LAPW), on the structure that was relaxed by PAW", "program": "The DFT code, after a first analysis in the DFT code", "known_error": "LAPW is used since a first analysis by PAW showed a very flat density between the atoms. There a small change of the density can create, remove or multiply the electrons outside the atoms, and the DFT code warns that even a small error or strain can change an atom's charge by over 1 e. We give no figure for LAPW's own error, and these values are for one functional, one volume and one k-mesh, and for its default basis. A larger basis can still change or remove a faint maximum."}, "notes": ["A Bader charge is not an oxidation state: in a salt it's usually smaller, and in an alloy it also counts how the atoms share the space.", "Our own script averages the atoms' charges, and gives any maximum of the density on a bond between two like atoms of a non-metal or metalloid to those atoms.", "Electrons between the atoms, as in an electride, count as an atom's unless the density has a maximum there.", "The remaining notes are on the crystal's structure and ground state.", "r²SCAN can give a metal moments that are too large, or that the real one lacks, and can choose the wrong order."], "caution": "The crystal's structure or ground state is in some doubt; see the notes after the results.", "structure": {"cell": {"a": 6.181, "c": 5.161}, "sites": [["Sc", "6h", 0.8328, 0.6656, 0.25], ["Al", "2c", "1/3", "2/3", 0.25], ["O", "2a", 0, 0, 0]], "relaxed_in": "r²SCAN", "starting_structure": "a calculated one from the Alexandria database"}, "values": {"mean_charges_e": {"Sc": 1.32, "Al": -2.36, "O": -1.51}, "mean_basin_volumes_Å3": {"Sc": 12.7, "Al": 35.3, "O": 11.3}, "electrons_outside_the_atoms_per_formula_unit": 0.1}, "ground_state": {"method": "r²SCAN", "program": "dft", "energy_above_hull_meV_per_atom": 24, "magnetic_order": "ferromagnetic", "kind_of_order_is_decided_in_this_method": false}, "notes_on_the_results": {"notes": ["The density has maxima away from the nuclei, whose 0.10 electrons per formula unit belong to no atom.", "Those maxima are faint: on the way to a nearby nucleus the density falls by at most 0.33%. The charges of a formula unit's atoms add up to the electrons outside the atoms, and so depend on them too.", "No other run in this record confirms LAPW's figures.", "The LAPW run was spin-polarised, and its cell of 10 atoms ended with an absolute magnetisation of 2.63 μB, for the first analysis's 2.60. Its warning lost_moment compares with the moments that it began with.", "The remaining notes are on the crystal's structure and ground state.", "The crystal lies 24 meV per atom above another structure of this formula, one from OQMD in space group Pm-3m.", "The magnetic order is undecided, since a rougher run with opposed spins, which are slight within the atomic spheres, ended near or below parallel spins and wasn't followed up."]}, "run_times": {"this_property": ["r²SCAN single point with Bader charges (10 atoms, 640 k-points, spin-polarised): 64 s on 4 vCPUs (AMD EPYC).", "r²SCAN all-electron LAPW single point with Bader charges (10 atoms, 640 k-points, spin-polarised): 23 min on 4 vCPUs (Intel Xeon).", "Together these used 98 vCPU-minutes."]}}